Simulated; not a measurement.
{"formula": "AgMn4S8", "space_group": "F-43m", "property": "magnetocrystalline anisotropy and orbital moments", "method": {"name": "r²SCAN with spin–orbit coupling, by second variation with a local stand-in for r²SCAN's exchange–correlation kernel in the spins' response", "program": "dft", "known_error": "We haven't tested its orbital moments against measurements."}, "notes": ["Orbital moments are means over a site's atoms, within atomic spheres, in second variation, and positive where parallel to the atom's spin.", "The finest k-mesh has 216 points, with 140 empty bands and a smearing of 0.1 eV.", "An element's sites are numbered as they come in the structure.", "The remaining notes are on the crystal's structure and ground state.", "Without a U, r²SCAN can turn an insulating sulfide or selenide with moments into a metal, as r²SCAN did GaV₄S₈ in our tests, though most such metals had no gap in HSE06 either.", "r²SCAN can give a metal moments that are too large, or that the real one lacks, and can choose the wrong order."], "values": {"anisotropy_constant_MJ_per_m3": null, "spin_magnetisation_T": 0.61, "orbital_moments_μB": {"spins along a": {"Ag": 0.01}}}, "structure": {"cell": {"a": 9.974}, "sites": [["Ag", "4a", 0, 0, 0], ["Mn", "16e", 0.3788, 0.3788, 0.3788], ["S", "16e", 0.1393, 0.1393, 0.1393], ["S", "16e", 0.6163, 0.6163, 0.6163]], "relaxed_in": "r²SCAN", "starting_structure": "a calculated one from the Alexandria database"}, "ground_state": {"method": "r²SCAN", "program": "dft", "energy_above_hull_meV_per_atom": 20, "magnetic_order": "ferromagnetic"}, "notes_on_the_results": {"notes": ["Spin–orbit coupling is added to the collinear state by second variation. In r²SCAN the spin moments within atomic spheres are Ag −0.07, Mn 3.32, S1 −0.13, S2 −0.13 μB.", "The crystal and its order are cubic, so to second order in the coupling no direction is favoured. The fourth-order constant that is left isn't calculated. In a metal it is usually some hundredths of a MJ/m³, but can be much more where an atom has a large orbital moment."]}, "run_times": {"this_property": ["r²SCAN single point with force-theorem magnetic anisotropy (13 atoms, 6×6×6 k-mesh, spin-polarised): 1.9 min on 4 vCPUs (AMD EPYC)."]}}